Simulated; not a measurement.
{"formula": "Rb2Ce2CdSe6", "space_group": "C2/m", "property": "spin–orbit splittings at the band edges", "method": {"name": "r²SCAN with spin–orbit coupling", "program": "dft", "known_error": "In our tests on 11 semiconductors with no atom heavier than tellurium, r²SCAN's split-off energies were typically 5% under the measured ones (in Carrier and Wei, arXiv:cond-mat/0403409), while its gaps are usually too narrow, and its spin splittings have had only one test against measurement (Sakano et al., arXiv:1205.3005)."}, "notes": ["The bands, and so the gap, were made self-consistent with spin–orbit coupling, with no atom moved.", "The crystal has an inversion, which with time reversal keeps every level twofold, so no band's spins are split.", "Coordinates of k are in the reciprocal axes of the conventional cell.", "The remaining notes are on the crystal's structure and ground state.", "r²SCAN leaves the 4f electron of trivalent Ce at the Fermi level, which can make an insulator a metal. A partly filled 4f shell has several states in r²SCAN, and a calculation can end in one that is up to 0.1 eV per atom above the lowest.", "The gap in r²SCAN+rVV10 is typically 20 to 30% too narrow, by our tests."], "caution": "The crystal's structure or ground state is in some doubt; see the notes after the results.", "structure": {"cell": {"a": 7.183, "b": 12.493, "c": 8.389, "beta": 106.04}, "sites": [["Rb", "4g", 0, 0.1628, 0], ["Ce", "4h", 0, 0.3336, 0.5], ["Cd", "2c", 0, 0, 0.5], ["Se", "4i", 0.2715, 0, 0.3069], ["Se", "8j", 0.2327, 0.1696, 0.6952]], "relaxed_in": "r²SCAN+rVV10", "starting_structure": "a calculated one from the Alexandria database"}, "values": {"r²SCAN_gap_without_the_coupling_eV": 1.1, "r²SCAN_gap_with_the_coupling_eV": 1.03, "valence_top_at": "zone-boundary point k = (0.5, 0.5, −0.5)", "conduction_bottom_at": "near k = (0, 0.33, 0.5)", "valence_spin_splitting_meV": 0, "valence_spin_splitting_coefficient_α_eV_Å": 0, "conduction_spin_splitting_meV": 0, "conduction_spin_splitting_coefficient_α_eV_Å": 0}, "ground_state": {"method": "r²SCAN+rVV10", "program": "dft", "energy_above_hull_meV_per_atom": 79, "magnetic_order": "none"}, "notes_on_the_results": {"notes": ["Without the coupling, neither edge is a threefold level that lies clear of the other bands, so no split-off energy is given.", "The remaining notes are on the crystal's structure and ground state.", "Its Ce comes out tetravalent, with no moment, which is doubtful in a compound without N, O, F or Cl: in our tests Ce was trivalent in all 30 such compounds that had a gap and a measured structure, though most of their formulas ask for that. So the real crystal, if it exists, may have moments on Ce, and then a narrower gap or none, whatever the method's usual error."]}, "run_times": {"this_property": ["r²SCAN single point, 2 runs (11 atoms): 10 s (30 k-points) and 24 s (108 k-points) on 4 vCPUs (Intel Xeon).", "r²SCAN single point with band energies, 2 runs (11 atoms, 30 k-points): 16 s (bands at 66 k-points) and 24 s (bands at 77 k-points) on 16 vCPUs (Intel Xeon).", "r²SCAN+SOC single point with band energies (11 atoms, 30 k-points, with a search for the band edges over many further k-points): 20 s on 16 vCPUs (Intel Xeon).", "Together these used 18 vCPU-minutes."]}}